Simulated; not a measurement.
{"formula": "KSbS2", "space_group": "P2/c", "property": "Mössbauer parameters", "of": {"nucleus": "121Sb"}, "method": {"name": "r²SCAN+rVV10", "program": "dft", "known_error": "In our tests its isomer shifts missed 16 measured ones by 0.5 mm/s on average, and its quadrupole couplings missed 83 measured ones of various elements, three of them Sb's, by 10% in the median."}, "notes": ["The parameters are for atoms at rest. Velocities are for the γ ray of 37.13 keV. The coupling is eQVzz, for the ground level's tabulated quadrupole moment Q of −543 mb (Stone, IAEA, INDC(NDS)-0833, 2021).", "The isomer shift is against InSb, from the density at the nucleus by a straight line that is fitted to the measured shifts of 16 sites. In our tests that line put InSb itself at +0.47 mm/s, and not at zero. How well it ranks similar crystals hasn't been tested.", "Spin–orbit coupling is left out, which can move the gradients at and beside Sb. In our tests it moved some heavy elements' by next to nothing, and Bi's in Bi₂Se₃ by over half.", "The remaining notes are on the crystal's structure and ground state.", "The gap in r²SCAN+rVV10 is typically 20 to 30% too narrow, by our tests."], "structure": {"cell": {"a": 6.254, "b": 6.248, "c": 12.477, "beta": 111.12}, "sites": [["K", "4g", 0.1398, 0.243, 0.1165], ["Sb", "4g", 0.4108, 0.2839, 0.8805], ["S", "4g", 0.2212, 0.2611, 0.6465], ["S", "4g", 0.3574, 0.3308, 0.3821]], "relaxed_in": "r²SCAN+rVV10", "starting_structure": "a calculated one from the Alexandria database"}, "values": {"sites": {"Sb": {"isomer_shift_mm_per_s": -4.11, "quadrupole_coupling_mm_per_s": 11.68, "Vzz_1e21_V_per_m2": -26.7, "asymmetry": 0.72, "Vzz_axis": "at 47° to its shortest bond (to S)"}}}, "ground_state": {"method": "r²SCAN+rVV10", "program": "dft", "energy_above_hull_meV_per_atom": 0, "magnetic_order": "none"}, "notes_on_the_results": {"notes": ["By Löwdin's projections, Sb's valence shell holds 1.78 s and 2.49 p electrons, of which the p orbital along the axis of Vzz holds 1.00 electrons, and the two across it 0.74 each on average. These counts move charge from anions to cations, so they compare only between sites with like neighbours, and to about 0.03 electron. In our tests such counts followed large changes of a gradient, but not always those of about 10%. In a few test crystals an s electron was worth about −19 mm/s of shift, and a p electron +1."]}, "run_times": {"this_property": ["r²SCAN+rVV10 single point with electric field gradients (16 atoms, 90 k-points): 30 s on 16 vCPUs (Intel Xeon).", "r²SCAN+rVV10 single point (16 atoms, 90 k-points): 14 s on 16 vCPUs (Intel Xeon).", "Together these used 12 vCPU-minutes."]}}